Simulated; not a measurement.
{"formula": "YRuGa2", "space_group": "Pnma", "property": "Bader charges", "method": {"name": "r²SCAN, with Bader's analysis of the density", "program": "our DFT code", "known_error": "In our tests on over 100 crystals, our DFT code's and VASP's mean charges of an element differed by 0.01 e in the median, and by about 0.3 e at most, in perchlorates, where our DFT code's match a calculation with all the electrons."}, "notes": ["A Bader charge is not an oxidation state: in a salt it's usually smaller, and in an alloy it also counts how the atoms share the space.", "Our own script averages the atoms' charges, and gives any maximum of the density on a bond between two like atoms of a non-metal or metalloid to those atoms.", "Electrons between the atoms, as in an electride, count as an atom's unless the density has a maximum there."], "structure": {"cell": {"a": 7.393, "b": 6.787, "c": 5.9}, "sites": [["Y", "4c", 0.0423, 0.25, 0.1076], ["Ru", "4c", 0.3624, 0.25, 0.8436], ["Ga", "8d", 0.1571, 0.0544, 0.5894]], "relaxed_in": "r²SCAN", "starting_structure": "a calculated one from the Alexandria database"}, "values": {"mean_charges_e": {"Y": 1.64, "Ru": -1.25, "Ga": -0.2}, "mean_basin_volumes_Å3": {"Y": 16.2, "Ru": 22.0, "Ga": 17.9}}, "ground_state": {"method": "r²SCAN", "program": "our DFT code", "energy_above_hull_meV_per_atom": 5, "magnetic_order": "none"}, "run_times": {"this_property": ["Our DFT code, r²SCAN single point with Bader charges (16 atoms, 300 k-points): 24 s on 16 vCPUs (AMD EPYC)."]}}